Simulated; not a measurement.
{"formula": "CaSe4Br6", "space_group": "P-1", "property": "orbital make-up of the electronic states", "method": {"name": "r²SCAN+rVV10, with Löwdin's projections of the states", "program": "our DFT code", "known_error": "In our tests on 61 crystals, our DFT code and VASP agreed within 0.05 eV on a centre and 1 point on a share nine times in ten, but another choice of orbitals often changes a share by 10 to 60% of itself, and typically moves a centre by 0.1 eV, or by 0.3 for an early metal's d and 0.7 for a metal's p."}, "notes": ["Our DFT code projects the states on free atoms' orbitals, made orthogonal by Löwdin's method, and our own script averages over energy, so counts and shares are approximate.", "A shell's centre is the mean energy of the middle 80% of its filled states, over all its element's atoms, and its marks are the means around their 10% and 90% points. Its count includes its share of the bonds, so a formally empty shell has one too.", "Energies are from the valence-band top, and states are counted down to −17 eV. A shell may have gaps between its marks, so its centre is a mean and needn't be a level. Weight in a distant band can pull a mark far out, and the centre too.", "The shares of the highest filled and the lowest empty state are means over any states that are degenerate with them. Those within 0.3 eV can differ, since a flatter band nearby can outweigh that state.", "The rest of the states lies in shells that aren't named, such as most elements' outer s, or in no orbital, as between the atoms. Most metals' empty p shells aren't projected on, so their neighbours' counts and shares take in part of that weight.", "The empty d shell of Ca is projected on for the shares, and not for the counts.", "The d shell of Ca is wide enough to take in part of the neighbours' states, so its weight in the filled states can be too high.", "These states are calculated without spin–orbit coupling, which would split Br 4p and Se 4p.", "The remaining notes are on the crystal's structure and ground state.", "The gap of a halide in r²SCAN+rVV10 is typically 25 to 35% too narrow, by our tests."], "caution": "The crystal's structure or ground state is in some doubt; see the notes after the results.", "structure": {"cell": {"a": 6.583, "b": 7.034, "c": 8.155, "alpha": 81.2, "beta": 61.56, "gamma": 86.57}, "sites": [["Ca", "1a", 0, 0, 0], ["Se", "2i", 0.087, 0.5438, 0.66], ["Se", "2i", 0.2302, 0.6231, 0.3151], ["Br", "2i", 0.1229, 0.1383, 0.2612], ["Br", "2i", 0.2885, 0.6796, 0.9431], ["Br", "2i", 0.3612, 0.2218, 0.6424]], "relaxed_in": "r²SCAN+rVV10", "starting_structure": "a calculated one from the Alexandria database"}, "values": {"filled_shells": {"Se 4p": {"electrons_per_atom": 3.7, "centre_eV": null, "lower_mark_eV": null, "upper_mark_eV": -0.4}, "Br 4p": {"electrons_per_atom": 5.4, "centre_eV": -1.58, "lower_mark_eV": -3.6, "upper_mark_eV": -0.5}}, "shares_within_0.3_eV_of_the_valence_band_top_percent": {"Br 4p": 55, "Se 4p": 42, "Ca 3d": 1, "the rest": 3}, "shares_within_0.3_eV_of_the_conduction_band_bottom_percent": {"Se 4p": 53, "Br 4p": 39, "Ca 3d": 2, "the rest": 6}, "shares_of_the_highest_filled_state_percent": {"Se 4p": 53, "Br 4p": 43, "Ca 3d": 1, "the rest": 3}, "shares_of_the_lowest_empty_state_percent": {"Se 4p": 51, "Br 4p": 39, "Ca 3d": 3, "the rest": 7}}, "ground_state": {"method": "r²SCAN+rVV10", "program": "our DFT code", "energy_above_hull_meV_per_atom": 44, "magnetic_order": "none"}, "notes_on_the_results": {"notes": ["Part of Se 4p lies far down, among the s bands, which pull its lower mark down to −8.2 eV, and can pull its centre too, which comes out at −3.41 eV, so neither is given as a value.", "The remaining notes are on the crystal's structure and ground state.", "The crystal's relaxation moved far from the starting structure."]}, "run_times": {"this_property": ["Our DFT code, r²SCAN+rVV10 single point with density of states, 2 runs (11 atoms, 4×4×4 k-mesh, 576-point k-mesh for the density of states): 40 to 51 s each on 16 vCPUs (Intel Xeon).", "Of these, the runs added for the analysis of the shells (methods run: r²SCAN+rVV10) used 11 vCPU-minutes.", "Of these, the runs added for the analysis of the band edges (methods run: r²SCAN+rVV10) used 14 vCPU-minutes.", "A calculation may also rest on runs that weren't added for it."]}}